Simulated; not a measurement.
{"formula": "BAs", "crystal": "BAs", "space_group": "F-43m", "property": "how much a point defect lowers the lattice thermal conductivity", "of": {"defect": "Si on As's site", "site": "4c (0.25, 0.25, 0.25)", "charge": -1, "unpaired_electrons": 0, "guest's_distance_from_that_site_in_r²SCAN_Å": 0.0, "masses_amu": {"Si": 28.1, "As": 74.9}, "1e20_per_cm3_as_percent_of_the_atoms": 0.14}, "series": ["Defects on As's site in BAs, at a charge of −1, as scatterers of heat", "Si on As's site in BAs, at each charge, as a scatterer of heat", "Si on As's site in different crystals, at a charge of −1, as a scatterer of heat"], "method": {"programs": "VASP 6.6.1 for the forces, phono3py 4.13 for three-phonon scattering and the Boltzmann equation, FourPhonon 1.3 for four-phonon scattering, and our own scripts for the sum over the three lowest branches, isotope scattering (by Tamura's formula), relaxations, force constants and T-matrix", "steps": ["The defect's spin and starting structure were taken from a separate search of ours in VASP, among several structures. By that search's energies in r²SCAN, set against HSE06's band edges, this is its stable charge for Fermi levels from 0.07 to 1.83 eV above the valence-band top, in a gap of 1.83 eV.", "It was relaxed in r²SCAN in supercells of 64 and 216 sites, and from r²SCAN's structure in HSE06 and in PBEsol in 64, each at that method's own lattice constants, in a uniform background charge. Since one k-point can distort a defect in the small supercell, r²SCAN relaxed it there with 4 symmetric ones, and the force that one alone then leaves was taken out of the other two methods' relaxations. Its distances and stretching constants are given for the large supercell in r²SCAN, and for the small one in the other two.", "In each of those, force constants were calculated for the guest and its first neighbours, and for any far-moved or spin-bearing atoms and their neighbours, by moves of ±0.02 Å, with symmetry used for equivalent atoms. In r²SCAN's small supercell that was done for the nearest 17 atoms, out to about the second neighbours, and every method takes the outer ones' part from there. HSE06 and PBEsol take the change from the small supercell to the large one from r²SCAN. Further out, to about 9 Å, the change in the force constants comes from the defect's strain and the pure crystal's third-order constants.", "Each phonon's rate of scattering is the T-matrix's, which holds to all orders for one defect in an endless crystal (after Mingo and others, 2010). It's averaged over the defect's orientations, multiplied by the concentration, and added to the phonon's other rates. A rate that is given for a frequency is a weighted mean over the phonons within about 12% of it, each scaled to it as the fourth power (or within about 20% and as the square, for the pure crystal's). So near a sharp resonance it can be far from the rate at that very frequency. Mass and bonds interfere, so their separate parts don't add up to the whole. A resonance here is a frequency at which one scattering channel's phase shift rises through an odd multiple of π/2, where that channel scatters as strongly as it can. It may be sharp or very broad, and is counted only if the shift goes on by at least 0.1π before it falls back. The shifts are found with the crystal's spectrum smoothed over about 0.2% of its highest frequency, so a resonance that needs a sharper feature of that spectrum, such as a flat band's edge, isn't counted. In 200 tests on coarser grids of frequencies and wavevectors, 96% gave the same result within 3%. In the others the lowest resonance moved by up to 60%, or was found on only one grid.", "The pure crystal was relaxed in each method, at 0 K and with no thermal expansion. HSE06's was relaxed in r²SCAN with the hybrid's change in the forces and stress added, as found in a supercell of 64 atoms.", "Its harmonic force constants come from moving each atom by ±0.02 Å, in r²SCAN in a supercell of 216 atoms. HSE06's and PBEsol's are those, plus the method's own difference from r²SCAN in 64 atoms. Each supercell has one k-point, away from Γ, and a cutoff of 420 eV. The dipoles' long-range part has VASP's Born charges in PBEsol, and the electronic permittivity in r²SCAN from our DFT code.", "Its third- and fourth-order constants were fitted to the forces in small, randomly shaken supercells, in r²SCAN and in PBEsol. HSE06 has no fit of its own. It takes r²SCAN's, with the third order multiplied by 1.04, the ratio of the two methods' cubic forces in one shaken supercell.", "The conductivity is the lattice's alone, with three-phonon, four-phonon and natural isotope scattering, and is a mean over directions unless one is named. Relaxation times were summed over a mesh of 29,791 wavevectors, except in the three lowest branches, which our own script summed over 6,000 distinct ones that crowd towards Γ. There the three- and four-phonon rates are interpolated, with the three-phonon ones near Γ calculated on meshes two and four times as fine. For longer waves than were calculated, both are taken to fall as the square of the frequency. What the full solution of the Boltzmann equation adds to the relaxation times' result was taken from a mesh of 9,261 wavevectors, and the tunnelling between branches was added."], "known_error": "This method missed our pass mark against measurements at 300 K. For 11 impurities that give few free carriers, r²SCAN's added thermal resistivity is typically off by a factor of 1.6, either way, where the mark was 1.5. The worst three are off by 2.5 to 3, and the conductivity itself typically by 22%. Of 21 pairs of their samples that differ clearly, 15 are in the right order. A twelfth impurity gave no result. It's much worse for dopants that give free carriers. For five in Si, 3C-SiC and GaN, the measured added resistivity is typically four times r²SCAN's, and can be far more, probably because the carriers' own scattering is left out. So these values aren't those of a crystal with that many free carriers. The change in the force constants is cut off beyond the nearest atoms, in every method alike. Against r²SCAN's own forces for a frozen sound wave, on ten dopants, that put the bonds' part of the scattering off by about 10% in the middle of the acoustic band, and by a typical factor of 1.5 (2.7 at worst) at the lowest frequencies tested, either way. Against published calculations of 12 defects, r²SCAN's added resistivity is within 40% for nine. For three shallow dopants it's about two to four times smaller than theirs, which we haven't explained."}, "results": {"r²SCAN": {"mean_conductivity_at_300_K_without_free_carriers_W_per_m_K": {"pure": 1450, "1e17 per cm³": 1430, "1e18 per cm³": 1300, "1e19 per cm³": 770, "1e20 per cm³": 250, "1e21 per cm³": 87.2}, "defects_per_cm3_that_lower_it_by": {"a tenth": 1e+18, "half": 1.2e+19}, "with_1e20_defects_per_cm3": {"fall_at_300_K_percent": 83, "added_thermal_resistivity_at_300_K_m_K_per_kW": 3.3, "conductivity_at_300_K_with_part_of_the_scattering_W_per_m_K": {"the change of mass alone": 250, "the change of the bonds alone": 911}, "other_conductivities_W_per_m_K": {"at 200 K": {"pure": 2620, "with_defects": 338}, "at 400 K": {"pure": 882, "with_defects": 208}, "at 600 K": {"pure": 435, "with_defects": 159}, "with boundaries that limit free paths to 20 nm, at 300 K": {"pure": 24.7, "with_defects": 20.4}, "with boundaries that limit free paths to 100 nm, at 300 K": {"pure": 111, "with_defects": 63.2}, "with boundaries that limit free paths to 1000 nm, at 300 K": {"pure": 617, "with_defects": 159}}, "below_which_half_of_the_heat_is_carried_by_relaxation_times_at_300_K": {"frequency_THz": {"pure": 5.7}, "free_path_nm": {"pure": 870}}, "mean_scattering_rates_of_phonons_at_300_K_per_ns": {"1.5 THz": {"by_the_defects": 0.082, "by_their_mass_alone": 0.083, "by_their_bonds_alone": 0.0021, "in_the_pure_crystal": 3.8}, "2 THz": {"by_the_defects": 0.25, "by_their_mass_alone": 0.26, "by_their_bonds_alone": 0.0079, "in_the_pure_crystal": 7.9}, "3 THz": {"by_the_defects": 1.3, "by_their_mass_alone": 1.3, "by_their_bonds_alone": 0.067, "in_the_pure_crystal": 8.1}, "4 THz": {"by_the_defects": 4.9, "by_their_mass_alone": 4.9, "by_their_bonds_alone": 0.64, "in_the_pure_crystal": 4.7}, "6 THz": {"by_the_defects": 36, "by_their_mass_alone": 33, "by_their_bonds_alone": 2.8, "in_the_pure_crystal": 3.8}, "8 THz": {"by_the_defects": 53, "by_their_mass_alone": 53, "by_their_bonds_alone": 3.6, "in_the_pure_crystal": 9.2}}}, "lowest_resonance": "none up to 8.8 THz, below which over 90% of the pure crystal's heat is carried", "the_guest's_neighbours": [{"to": "4 B", "distance_Å": 2.03, "stretching_constant_eV_per_Å2": 9.1}], "As's_neighbours_in_the_pure_crystal": [{"to": "4 B", "distance_Å": 2.07, "stretching_constant_eV_per_Å2": 8.2}], "principal_stiffnesses_against_moving_that_atom_alone_eV_per_Å2": {"Si": [20.0, 20.0, 20.0], "As in the pure crystal": [20.2, 20.2, 20.2]}}, "HSE06": {"mean_conductivity_at_300_K_without_free_carriers_W_per_m_K": {"pure": 1620, "1e17 per cm³": 1600, "1e18 per cm³": 1440, "1e19 per cm³": 825, "1e20 per cm³": 264, "1e21 per cm³": 92.2}, "defects_per_cm3_that_lower_it_by": {"a tenth": 9.2e+17, "half": 1e+19}, "with_1e20_defects_per_cm3": {"fall_at_300_K_percent": 84, "added_thermal_resistivity_at_300_K_m_K_per_kW": 3.2, "conductivity_at_300_K_with_part_of_the_scattering_W_per_m_K": {"the change of mass alone": 264, "the change of the bonds alone": 919}, "other_conductivities_W_per_m_K": {"at 200 K": {"pure": 2810, "with_defects": 359}, "at 400 K": {"pure": 1010, "with_defects": 220}, "at 600 K": {"pure": 505, "with_defects": 170}, "with boundaries that limit free paths to 20 nm, at 300 K": {"pure": 25.3, "with_defects": 20.9}, "with boundaries that limit free paths to 100 nm, at 300 K": {"pure": 114, "with_defects": 65.0}, "with boundaries that limit free paths to 1000 nm, at 300 K": {"pure": 657, "with_defects": 165}}, "below_which_half_of_the_heat_is_carried_by_relaxation_times_at_300_K": {"frequency_THz": {"pure": 5.8}, "free_path_nm": {"pure": 960}}, "mean_scattering_rates_of_phonons_at_300_K_per_ns": {"1.5 THz": {"by_the_defects": 0.079, "by_their_mass_alone": 0.079, "by_their_bonds_alone": 0.0025, "in_the_pure_crystal": 3.2}, "2 THz": {"by_the_defects": 0.24, "by_their_mass_alone": 0.25, "by_their_bonds_alone": 0.009, "in_the_pure_crystal": 6.8}, "3 THz": {"by_the_defects": 1.2, "by_their_mass_alone": 1.3, "by_their_bonds_alone": 0.074, "in_the_pure_crystal": 7.6}, "4 THz": {"by_the_defects": 4.7, "by_their_mass_alone": 4.6, "by_their_bonds_alone": 0.71, "in_the_pure_crystal": 4.7}, "6 THz": {"by_the_defects": 34, "by_their_mass_alone": 31, "by_their_bonds_alone": 3.5, "in_the_pure_crystal": 3.5}, "8 THz": {"by_the_defects": 55, "by_their_mass_alone": 55, "by_their_bonds_alone": 3.9, "in_the_pure_crystal": 8.4}}}, "lowest_resonance": "none up to 8.9 THz, below which over 90% of the pure crystal's heat is carried", "the_guest's_neighbours": [{"to": "4 B", "distance_Å": 2.03, "stretching_constant_eV_per_Å2": 9.4}], "As's_neighbours_in_the_pure_crystal": [{"to": "4 B", "distance_Å": 2.06, "stretching_constant_eV_per_Å2": 8.9}], "principal_stiffnesses_against_moving_that_atom_alone_eV_per_Å2": {"Si": [20.4, 20.4, 20.4], "As in the pure crystal": [21.1, 21.1, 21.1]}}, "PBEsol": {"mean_conductivity_at_300_K_without_free_carriers_W_per_m_K": {"pure": 1250, "1e17 per cm³": 1240, "1e18 per cm³": 1140, "1e19 per cm³": 706, "1e20 per cm³": 243, "1e21 per cm³": 87.6}, "defects_per_cm3_that_lower_it_by": {"a tenth": 1.2e+18, "half": 1.4e+19}, "with_1e20_defects_per_cm3": {"fall_at_300_K_percent": 81, "added_thermal_resistivity_at_300_K_m_K_per_kW": 3.3, "conductivity_at_300_K_with_part_of_the_scattering_W_per_m_K": {"the change of mass alone": 244, "the change of the bonds alone": 804}, "other_conductivities_W_per_m_K": {"at 200 K": {"pure": 2250, "with_defects": 335}, "at 400 K": {"pure": 770, "with_defects": 200}, "at 600 K": {"pure": 382, "with_defects": 151}, "with boundaries that limit free paths to 20 nm, at 300 K": {"pure": 24.3, "with_defects": 20.0}, "with boundaries that limit free paths to 100 nm, at 300 K": {"pure": 108, "with_defects": 61.5}, "with boundaries that limit free paths to 1000 nm, at 300 K": {"pure": 569, "with_defects": 152}}, "below_which_half_of_the_heat_is_carried_by_relaxation_times_at_300_K": {"frequency_THz": {"pure": 5.4}, "free_path_nm": {"pure": 840}}, "mean_scattering_rates_of_phonons_at_300_K_per_ns": {"1.5 THz": {"by_the_defects": 0.091, "by_their_mass_alone": 0.092, "by_their_bonds_alone": 0.0029, "in_the_pure_crystal": 3.5}, "2 THz": {"by_the_defects": 0.28, "by_their_mass_alone": 0.29, "by_their_bonds_alone": 0.011, "in_the_pure_crystal": 7.3}, "3 THz": {"by_the_defects": 1.4, "by_their_mass_alone": 1.5, "by_their_bonds_alone": 0.096, "in_the_pure_crystal": 6.9}, "4 THz": {"by_the_defects": 6.9, "by_their_mass_alone": 6.4, "by_their_bonds_alone": 1.3, "in_the_pure_crystal": 4.9}, "6 THz": {"by_the_defects": 45, "by_their_mass_alone": 42, "by_their_bonds_alone": 2.8, "in_the_pure_crystal": 4.0}, "8 THz": {"by_the_defects": 47, "by_their_mass_alone": 47, "by_their_bonds_alone": 4.2, "in_the_pure_crystal": 11}}}, "lowest_resonance": "none up to 8.4 THz, below which over 90% of the pure crystal's heat is carried", "the_guest's_neighbours": [{"to": "4 B", "distance_Å": 2.03, "stretching_constant_eV_per_Å2": 9.0}], "As's_neighbours_in_the_pure_crystal": [{"to": "4 B", "distance_Å": 2.07, "stretching_constant_eV_per_Å2": 8.4}], "principal_stiffnesses_against_moving_that_atom_alone_eV_per_Å2": {"Si": [19.1, 19.1, 19.1], "As in the pure crystal": [19.5, 19.5, 19.5]}}}, "agreement": "At 300 K, 1e20 of these defects per cm³ lower the mean conductivity by 83% in r²SCAN, 84% in HSE06 and 81% in PBEsol. So the methods agree closely on the added resistivity, whose largest value is 1.04 times the smallest. Beside that of the As that it replaces, the guest's mean stiffness is 1% lower in r²SCAN, 3% lower in HSE06 and 2% lower in PBEsol. In every method the change of mass alone scatters more than that of the bonds. None of them has a resonance in the range that was searched.", "structure": {"host": {"cell_in_Å": {"r²SCAN": {"a": 4.787}, "HSE06": {"a": 4.768}, "PBEsol": {"a": 4.778}}, "sites_in_r²SCAN": [["B", "4a", 0.0, 0.0, 0.0], ["As", "4c", 0.25, 0.25, 0.25]], "starting_structure": "a measured one from the Crystallography Open Database"}, "the_guest's_place_in_r²SCAN_as_fractions_of_the_cell": [0.25, 0.25, 0.25], "nearby_atoms_in_r²SCAN_in_Å_from_the_guest_with_x_along_a_and_y_in_the_plane_of_a_and_b": [["Si", 0.0, 0.0, 0.0], ["B", -1.17, -1.17, -1.18], ["B", 1.17, 1.17, -1.17], ["B", 1.18, -1.17, 1.17], ["B", -1.17, 1.18, 1.17], ["As", 2.38, 2.38, -0.01], ["As", -2.38, -2.38, -0.01], ["As", -2.38, -0.01, -2.38], ["As", 0.01, 2.38, -2.38], ["As", 2.38, -0.01, 2.38], ["As", 0.01, -2.38, 2.38], ["As", 2.38, -2.38, 0.01], ["As", -0.01, -2.38, -2.38], ["As", 2.38, 0.01, -2.38], ["As", -2.38, 2.38, 0.01], ["As", -2.38, 0.01, 2.38], ["As", -0.01, 2.38, 2.38]]}, "notes": {"on all the methods": ["These values are for this defect alone, spread at random, with no clusters or precipitates. The higher concentrations may be far more than the crystal can dissolve.", "A charged defect comes with free carriers or with other defects that balance its charge, and their own scattering is left out, as is any heat that carriers conduct. For a shallow dopant, the free carriers can scatter more than the dopant does.", "Spin–orbit coupling is left out.", "In r²SCAN, the added resistivity at 1e20 per cm³ changes by 2.6% without the finest mesh of wavevectors, by relaxation times, and by 5.3% if the second neighbours' own force constants come from the strain alone.", "The pure crystal's own force constants and scattering rates were calculated once beforehand, in 80 core-hours, which the runs below leave out.", "VASP prints its BRMIX warning once in a charged cell's first, rough run, since that starts from neutral atoms' density. That one is harmless."]}, "run_times": ["r²SCAN relaxation in VASP, 2 runs (64 to 216 atoms): 155 to 515 s each on 32 vCPUs (AMD EPYC).", "r²SCAN relaxation in VASP (64 atoms): 54 s on 16 vCPUs (AMD EPYC).", "r²SCAN force constants in VASP (64 atoms): 847 s on 16 vCPUs (AMD EPYC).", "the change in the force constants, and the supercell's stability, 4 runs: 1 to 3 s each on 4 vCPUs (AMD EPYC).", "r²SCAN force constants in VASP (216 atoms): 1,276 s on 32 vCPUs (AMD EPYC).", "the T-matrix, and the Boltzmann equation in phono3py, 3 runs: 265 to 297 s each on 16 vCPUs (Intel Xeon).", "the scattering's phase shifts, for any resonances, 3 runs: 85 to 99 s each on 16 vCPUs (AMD EPYC).", "HSE06 relaxation in VASP (64 atoms): 208 s on 16 vCPUs (AMD EPYC).", "HSE06 force constants in VASP (64 atoms): 1,021 s on 16 vCPUs (AMD EPYC).", "PBEsol relaxation in VASP (64 atoms): 32 s on 16 vCPUs (AMD EPYC).", "PBEsol force constants in VASP (64 atoms): 145 s on 16 vCPUs (AMD EPYC)."]}